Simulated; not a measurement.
{"formula": "NbTe3", "space_group": "Cmcm", "property": "electric field gradients and quadrupole couplings", "method": {"name": "r²SCAN+rVV10", "program": "dft", "known_error": "In our tests on 74 crystals, 83 quadrupole couplings of various elements lay typically 10% from the measured ones, and within 25% four times in five, though small ones can be far off."}, "notes": ["The gradients are for atoms at rest. Vzz is the tensor's principal value of largest size. A coupling is the size of eQVzz/h, for the isotope's tabulated quadrupole moment Q (Stone, IAEA, INDC(NDS)-0833, 2021). A site's number counts its element's sites in the structure's order.", "Spin–orbit coupling is left out, which can move the gradients at and beside Te. In our tests it moved some heavy elements' by next to nothing, and Bi's in Bi₂Se₃ by over half."], "caution": "Some of these results are doubtful; see the notes after them.", "structure": {"cell": {"a": 5.934, "b": 20.105, "c": 3.71}, "sites": [["Nb", "4c", 0, 0.1666, 0.25], ["Te", "4c", 0, 0.7258, 0.25], ["Te", "8g", 0.2411, 0.9147, 0.25]], "relaxed_in": "r²SCAN+rVV10", "starting_structure": "a calculated one from the Alexandria database"}, "values": {"sites": {"Nb": {"Vzz_1e21_V_per_m2": 6.44, "asymmetry": 0.08, "Vzz_axis": "along a", "isotope": "93Nb", "quadrupole_coupling_size_MHz": 49.9, "highest_NQR_line_MHz": 8.3}, "Te1": {"Vzz_1e21_V_per_m2": 11.8, "asymmetry": 0.14}, "Te2": {"Vzz_1e21_V_per_m2": 31.7, "asymmetry": 0.31}}}, "ground_state": {"method": "r²SCAN+rVV10", "program": "dft", "energy_above_hull_meV_per_atom": 65, "magnetic_order": "none"}, "notes_on_the_results": {"notes": ["By Löwdin's projections, Nb's d orbitals hold 4.26 electrons, and dxy + dx²−y² − (dxz + dyz)/2 − dz² is +0.12, with z along the axis of Vzz. These counts move charge from anions to cations, so they compare only between sites with like neighbours, and to about 0.03 electron. A positive imbalance makes Vzz more positive, but uneven p orbitals, which aren't counted, often outweigh it.", "At Te1 and Te2, a coarser mesh of k-points may change the gradient by up to a quarter, or by 0.04 × 10²¹ V/m² where it is small.", "The remaining notes are on the crystal's structure and ground state.", "Another structure of this formula, one built by analogy with a form of NbSe₃, in space group P2_1/m, lies 50 meV per atom below the crystal."]}, "run_times": {"this_property": ["r²SCAN+rVV10 single point with electric field gradients, 2 runs (8 atoms): 14 s (832 k-points) and 21 s (1,836 k-points) on 16 vCPUs (AMD EPYC).", "r²SCAN+rVV10 single point (8 atoms, 440 k-points): 14 s on 16 vCPUs (AMD EPYC).", "Together these used 13 vCPU-minutes."]}}